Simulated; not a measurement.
{"formula": "Y3SbO7", "space_group": "Cmcm", "property": "a calculation that gave no result", "of": {"calculation": "a search for hops in a learned potential", "settings": {"ion": "Y", "by": "interstitial"}}, "method": {"name": "a search for hops in a learned potential, for the crystal as relaxed in r²SCAN", "program": "UPET 0.3.1, and the DFT code"}, "notes": ["The remaining notes are on the crystal's structure and ground state.", "The gap in r²SCAN is typically 20 to 30% too narrow, by our tests."], "caution": "The crystal's structure or ground state is in some doubt; see the notes after the results.", "structure": {"cell": {"a": 7.422, "b": 10.495, "c": 7.462}, "sites": [["Y", "4a", 0, 0, 0], ["Y", "8g", 0.2343, 0.2656, 0.25], ["Sb", "4b", 0, 0.5, 0], ["O", "4c", 0, 0.1376, 0.25], ["O", "4c", 0, 0.4322, 0.25], ["O", "4c", 0, 0.8703, 0.25], ["O", "16h", 0.1959, 0.3755, 0.5299]], "relaxed_in": "r²SCAN", "starting_structure": "a calculated one from the Materials Project"}, "ground_state": {"method": "r²SCAN", "program": "dft", "energy_above_hull_meV_per_atom": 0, "magnetic_order": "none"}, "notes_on_the_results": {"notes": ["No barrier is given for interstitial Y, since the search in the learned potential failed to reach the saddle of a hop that may decide the barrier, and a second search, in PET-OMat, gave no sound path either. So DFT had no sound path to calculate. The search ran in the learned potential PET-MAD, in a supercell of 88 atoms that repeats every 10.5 Å, with the crystal's lattice held. The interstitial and its saddles were then relaxed again in a cell of 176 atoms (12.9 Å), whose energies are given. The potential has no notion of charge. The interstitial can rest in several forms. The lowest turned up only along one of the paths, and is at (0.22, 0.02, 0.25), with 7 O at 2.11 to 2.41 Å, 2 Sb at 2.96 to 3.10 Å and 4 Y at 2.90 to 3.04 Å. Form A, which is 0.35 eV lower, is at (0.22, 0.01, 0.25), with 7 O at 2.08 to 2.36 Å, 2 Sb at 2.94 Å and 4 Y at 2.90 to 3.00 Å. Those heights are against the first, which is the lowest in the cell of 88 atoms, but not in a larger one. Energies are counted from the interstitial's lowest form. The lowest hops are one in which 2 atoms move together, by 2.50 and 2.50 Å, with its saddle at 1.97 eV (2.83 in the smaller cell); one of 3.74 Å in the bc plane, at 2.13 eV (3.06 in the smaller cell); one in which 2 atoms move together, by 2.64 and 2.63 Å, at 3.03 eV. Of 11 candidate hops, 3 were followed to a saddle. As the potential relaxes them, without DFT, the hops that it followed to a saddle cross the crystal along c at 1.97 eV, which fails a check and may be far off. That figure doesn't count as a value. Halfway along, and roughly relaxed by the potential in the smaller cell, one hop whose saddle wasn't reached lies at 0.98 eV. The search broke down there, so that is no result. Its band had its highest image at 3.93 eV when given up, which is no result either. The search was then repeated with PET-OMat as the potential. As the potential relaxes them, without DFT, the hops that it followed to a saddle cross the crystal along c at 1.43 eV, which fails a check and may be far off. That figure doesn't count as a value. Halfway along, and roughly relaxed by the potential in the smaller cell, one hop whose saddle wasn't reached lies at 1.72 eV. The search broke down there, so that is no result. Its band had its highest image at 3.09 eV when given up, which is no result either. Every barrier, place, length and energy here, but the perfect crystal's, comes from structures that the learned potential relaxed and DFT didn't. Fixed settings of the search for hops, unless a run says otherwise: BFGS relaxes the defect's forms to 0.015 eV/Å or for 150 steps, whichever comes first. Each hop is first relaxed halfway along, in up to 5 of the roomiest ways past the atoms in between. Only hops that may bear on a barrier, and a few more, get a band, by one of those ways. Another way gets one only if its middle lies below that band's top, so a lower way can be missed. A band starts with 5 to 9 images between its ends, and has springs of 1 eV/Å² and the improved tangent. FIRE moves it to 0.3 eV/Å or for 25 steps, and then, with its top image climbing and looser limits for the others, to 0.04 eV/Å or for 80 steps. A band that passes a resting place is split there. A top image that hasn't settled is then moved on its own, by BFGS. A hop is given up if its ends relax to other places, if over 0.12 eV/Å is left on its top image, or if an atom jumps over 2.2 Å between images. In a larger cell BFGS relaxes each form and saddle to 0.01 eV/Å or for 110 steps, with a saddle kept from moving along its unstable mode, or along its band if none is found. It counts as lost there if its fastest atom's distance to one of its 4 nearest neighbours changes by over 0.3 Å. Any band still running 120 minutes into the search is stopped, and so is any relaxation at 180 minutes. Fixed settings of the denser bands in PET-MAD: up to 12 hops that still have no saddle, and may decide the easiest path or the barrier that was asked for, get such bands from two starts, and keep the lower. Those have 7 to 35 images between their ends, whatever number the run has set, and springs of 5 eV/Å². FIRE moves them whole for up to 250 steps, and only then do their top images climb, by BFGS. They are given up 220 minutes into the search, and in this potential the search's other two limits on time are 180 minutes longer than usual. Within one search, any second potential only recalculates the energies, with no atom moved, and its figures aren't given here.", "The remaining notes are on the crystal's structure and ground state.", "Learned potentials relaxed some other structures of this formula and put them higher, and DFT didn't calculate them, so one may still be lower."]}, "run_times": {"this_calculation": ["The learned potential PET-MAD, relaxations and nudged elastic bands for an interstitial's hops, then single points of the smaller cell in PET-OMat (89 atoms, at least 3 paths, minima and saddles relaxed again with 177 atoms): 4.0 h on 16 vCPUs (AMD EPYC).", "The learned potential PET-OMat, relaxations and nudged elastic bands for an interstitial's hops, then single points of the smaller cell in PET-MAD (89 atoms, at least 6 paths, minima and saddles relaxed again with 177 atoms): 4.0 h on 16 vCPUs (Intel Xeon).", "Together these used 128 vCPU-hours."]}}